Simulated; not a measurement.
{"subject": "GaAs with N on 1.56% of the As sites (3.4×10²⁰ cm⁻³)", "series": ["Dopants on 1.56% of the As sites of GaAs (3.4×10²⁰ cm⁻³)", "N on As in GaAs"], "host": {"name": "GaAs", "space_group": "F-43m", "conventional_vectors_ang": {"a": [5.668, 0.0, 0.0], "b": [0.0, 5.668, 0.0], "c": [0.0, 0.0, 5.668]}, "about": "Its lattice was relaxed beforehand in our DFT code, with r²SCAN.", "conduction_edge_at": "Γ", "valence_edge_at": "Γ"}, "cell": {"about": "One neutral dopant in a periodic cell with the undoped lattice, so the dopants form an ordered array, all of them substitutional, with no pairs, clusters or compensating defects. It doesn't show whether so much can be dissolved, or how much of it would be active in a real sample. In particular, one neutral dopant can't form a negative DX centre by taking another's electron.", "formula": "Ga64As63N", "nearest_dopants_apart_ang": 16.0, "vectors_ang": [[0.0, 11.336, 11.336], [11.336, 0.0, 11.336], [11.336, 11.336, 0.0]]}, "structure": {"method": "r²SCAN in VASP 6.6.1 (our patched build), on a k-mesh of 3×3×3, through Γ, with our own optimiser. PBEsol first relaxed 6 starts with no symmetry in a cell of 64 atoms: the dopant on its site, with its neighbours moved out or in, with a bond broken in either of two ways, and shaken. r²SCAN then relaxed the lowest few there, each with the symmetry that it nearly had, and the best once more with no symmetry and a bond stretched. The lowest, and up to three others that might be lower at this concentration, were then relaxed in this cell. A form with less symmetry is taken only if it's lower by about 0.03 eV. In r²SCAN, a dopant whose valence differs from the replaced atom's began with a moment, and unless one is given lost it, or was lower without it. A hybrid's own relaxation, which wasn't run, might trap a carrier that this leaves free.", "site": "As site, beside 4 Ga", "point_group": "-43m", "keeps_the_site's_symmetry": true, "dopant's_move_ang": 0.0, "bonds_ang": ["Ga 2.083", "Ga 2.083", "Ga 2.083", "Ga 2.083"], "the_replaced_atom's_bonds_ang": ["Ga 2.454", "Ga 2.454", "Ga 2.454", "Ga 2.454"], "atoms_near_the_dopant_ang": ["N 0.000 0.000 0.000", "Ga 1.203 1.203 -1.203", "Ga -1.203 -1.203 -1.203", "Ga 1.203 -1.203 1.203", "Ga -1.203 1.203 1.203", "As 2.765 2.765 0.000", "As -2.765 -2.765 0.000", "As 2.765 0.000 2.765", "As 0.000 -2.765 2.765", "As -2.765 0.000 -2.765", "As 0.000 2.765 -2.765", "As 0.000 2.765 2.765", "As -2.765 0.000 2.765", "As -2.765 2.765 0.000", "As 0.000 -2.765 -2.765", "As 2.765 0.000 -2.765", "As 2.765 -2.765 0.000"]}, "lattice_strain": {"method": "r²SCAN in VASP 6.6.1 (our patched build): the doped cell's stress, less the undoped cell's and corrected for the plane waves' cutoff and the forces left on its atoms, over the host's stiffness. This is the strain that would free the cell, to first order, averaged over the dopant's orientations. It includes the free carriers' own effect. The bands below are at the undoped lattice, and the gap's further change is the undoped host's under this strain, in r²SCAN.", "known_error": "Against measured lattices, for 17 dopants in Si, Ge, diamond, GaAs, GaSb and two oxides, the median error in the strain over the dopants' density was 0.25 Å³, or 9%, with every sign right, which passed our check. In those oxides, Nb's in SrTiO₃ was 1% too large, and Sn's in In₂O₃ 37% too small. It has no layered host.", "mean_linear_strain_percent": -0.325, "linear_strain_over_the_dopants'_density_ang3": -9.47, "gap's_further_change_eV": 0.078}, "bands": {"method": "Each method is a self-consistent run in VASP 6.6.1 (our patched build) on the structure above, with a Gaussian smearing of 0.08 eV and no spin–orbit coupling. Our own script unfolds its orbitals by projecting them on the host's Bloch states. A doped cell's band edge is where most of the weight of the host's edge state has gone, so the dopant's own states may lie in the gap beyond it. Where the dopant splits degenerate states, an edge or valley is the mean of those that fold onto one k-point of the cell. Changes are from the same cell with no dopant, and an edge's own shift is against the mean potential at the cores of the host's atoms beyond the dopant's neighbours. A share on an atom is that of the weight within all the atoms' spheres. Carriers count as free where over half of their orbital (or 35%, if that gives a whole number of them) lies on the host's few states nearest the edge, or nearly all on its nearest dozen, and the edge itself holds some. Two filled orbitals that share one such state evenly count as one. The plane waves reach 430 eV, with the PAW files As_GW, Ga_d_GW and N_GW.", "known_error": "For 11 isovalent dopants in tetrahedral hosts and In₂O₃, HSE06's change of gap, with the lattice free, always had the measured sign, and a median error of 0.02 eV, or 18% (15 to 34% in the meta-GGAs). It missed our check on the differences between one host's dopants. In our tests on F in ZnO and Al in Si, a cutoff of 620 eV with finer grids moved the meta-GGAs' change of gap, Fermi level and mass by at most 1%. For Al in 54 atoms of Si, a finer k-mesh moved HSE06's by 3%, 1% and under 1%. The array's shape matters. For 147 dopants in two shapes of cell, scaled to one concentration, r²SCAN's change of gap differed by a median of 0.012 eV (28% of it), and for one in ten by over 0.04 eV, or more than its own size. ", "r²SCAN, a meta-GGA": {"k_mesh": "3×3×3, through Γ", "spin": "It was run without spin.", "outcome": "It gives no free carriers.", "gap_change_eV": -0.406, "conduction_edge": {"shift_eV": -0.424, "weight_kept_percent": 51, "on_the_dopant_percent": 5.3, "split_between": [{"shift_eV": -0.424, "weight_percent": 51}, {"shift_eV": 0.234, "weight_percent": 42}]}, "valence_edge": {"shift_eV": -0.018, "weight_kept_percent": 97, "on_the_dopant_percent": 0.6}, "gap_between_the_cell's_filled_and_empty_bands_at_the_k_points_run_eV": 0.519, "next_valleys": [{"band": "conduction", "at": "L", "from_the_edge_when_undoped_eV": 0.41, "change_eV": 0.397}], "conduction_band_at_the_level_that_one_electron_for_each_dopant_would_reach": {"slope_over_the_undoped_band's": 0.96, "at_each_pair_of_k_points": [0.95, 0.96, 0.96, 0.98], "with_only_the_seven_nearest_put_down_to_the_array": 0.95, "with_the_array's_own_slowing": 0.89, "weight_kept_percent": 95, "on_the_dopant_percent": 2.1, "mostly_in_its_shell": "s", "on_the_replaced_atom_when_undoped_percent": 0.6}}, "TASK, a meta-GGA made for band gaps": {"k_mesh": "3×3×3, through Γ", "spin": "It was run without spin.", "outcome": "It gives no free carriers.", "conduction_edge": {"note": "It isn't well defined, since the dopant spreads its weight over levels that lie well apart.", "split_between": [{"shift_eV": -0.535, "weight_percent": 42}, {"shift_eV": 0.188, "weight_percent": 49}]}, "valence_edge": {"shift_eV": -0.018, "weight_kept_percent": 97, "on_the_dopant_percent": 0.6}, "gap_between_the_cell's_filled_and_empty_bands_at_the_k_points_run_eV": 1.024, "next_valleys": [{"band": "conduction", "at": "L", "from_the_edge_when_undoped_eV": 0.338, "change_eV": null}], "conduction_band_at_the_level_that_one_electron_for_each_dopant_would_reach": {"slope_over_the_undoped_band's": 0.95, "at_each_pair_of_k_points": [0.94, 0.95, 0.95, 0.96], "with_only_the_seven_nearest_put_down_to_the_array": 0.93, "with_the_array's_own_slowing": 0.88, "weight_kept_percent": 89, "on_the_dopant_percent": 1.7, "mostly_in_its_shell": "p", "on_the_replaced_atom_when_undoped_percent": 0.6}}, "LAK, a meta-GGA made for gaps and bonding": {"k_mesh": "3×3×3, through Γ", "spin": "It was run without spin.", "outcome": "It gives no free carriers.", "conduction_edge": {"note": "It isn't well defined, since the dopant spreads its weight over levels that lie well apart.", "split_between": [{"shift_eV": -0.538, "weight_percent": 39}, {"shift_eV": 0.153, "weight_percent": 51}]}, "valence_edge": {"shift_eV": -0.015, "weight_kept_percent": 97, "on_the_dopant_percent": 0.6}, "gap_between_the_cell's_filled_and_empty_bands_at_the_k_points_run_eV": 0.893, "next_valleys": [{"band": "conduction", "at": "L", "from_the_edge_when_undoped_eV": 0.271, "change_eV": null}], "conduction_band_at_the_level_that_one_electron_for_each_dopant_would_reach": {"slope_over_the_undoped_band's": 0.96, "at_each_pair_of_k_points": [0.94, 0.95, 0.95, 0.97], "with_only_the_seven_nearest_put_down_to_the_array": 0.93, "with_the_array's_own_slowing": 0.87, "weight_kept_percent": 95, "on_the_dopant_percent": 2.1, "mostly_in_its_shell": "s", "on_the_replaced_atom_when_undoped_percent": 0.6}}, "no_result": {"HSE06": "It wasn't run in this cell."}, "agreement": "The methods agree on the number of free carriers."}, "run_times": ["PBEsol relaxation of a doped cell in VASP, 6 runs (64 atoms): 230 to 674 s each on 8 vCPUs (AMD EPYC).", "r²SCAN relaxation of a doped cell in VASP, 5 runs (64 to 128 atoms): 899 to 7,973 s each on 32 vCPUs (AMD EPYC).", "r²SCAN bands of the doped cell in VASP (128 atoms): 4,088 s on 32 vCPUs (AMD EPYC).", "r²SCAN bands of the undoped cell in VASP (128 atoms): 3,334 s on 32 vCPUs (Intel Xeon).", "TASK bands of the doped cell in VASP (128 atoms): 4,172 s on 32 vCPUs (AMD EPYC).", "TASK bands of the undoped cell in VASP (128 atoms): 2,604 s on 32 vCPUs (AMD EPYC).", "LAK bands of the doped cell in VASP (128 atoms): 3,394 s on 32 vCPUs (AMD EPYC).", "LAK bands of the undoped cell in VASP (128 atoms): 3,151 s on 32 vCPUs (AMD EPYC).", "r²SCAN stress of the doped cell in VASP (128 atoms): 5,800 s on 32 vCPUs (AMD EPYC).", "r²SCAN stress of the undoped cell in VASP (128 atoms): 3,345 s on 32 vCPUs (AMD EPYC)."]}